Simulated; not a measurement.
{"formula": "ZnV3O8", "space_group": "Iba2", "property": "lattice thermal conductivity", "of": {"temperature_K": 300}, "method": {"name": "the phonons' Boltzmann equation with three-phonon, four-phonon and isotope scattering but none by spins, and wave-like tunnelling between branches, on forces from r²SCAN+U", "program": "The DFT code, phono3py 4.13 and FourPhonon 1.3, with our own scripts for the force constants", "known_error": "In our test of r²SCAN near 300 K on 44 crystals that are bonded in three dimensions, it lay typically 13% above single crystals' measured values and 50% above polycrystals', and one in ten was off by a factor of 2. None of those was a metal or a magnet, or held hydrogen."}, "notes": ["The conductivity is a mean over directions, for the perfect lattice as it is at 0 K, whether or not that survives to this temperature.", "The force constants were fitted to the forces in 70 randomly displaced supercells, with Born charges found by perturbation theory with PBEsol+U, on the crystal as relaxed in that, with a U of 2.4 eV on V.", "The forces are those of the ferromagnetic state that was calculated, at 0 K. Heat that the spins carry is left out, and so is their scattering of phonons. That scattering would lower the lattice's part, above all where the spins are disordered. In our test at 300 K, MnF₂, MnO and MnTe, and NiO and Fe₂O₃ with a U, came out at 0.7 to 1.4 times their measured conductivities, but Cr₂O₃ at 3.4 times.", "The strongest bonds set the cubic forces' share, which says little of a loosely held atom.", "The carriers' medians are weighted by the heat that each mode carries, and that of the free path needn't be the product of the other two. These medians follow whichever modes still carry the heat, so more scattering can raise them.", "Branches are counted from the lowest at each wavevector.", "The phonons' mesh has 90 wavevectors, and a listed mode's share of the heat is that of all its equivalent wavevectors together. The modes nearest Γ also stand for the longer waves that the mesh misses, so their shares, and those of the lowest frequencies, depend on the mesh. The four-phonon rates are sampled at random, so the lifetime and share of a mode that is scattered mostly that way can be far off.", "Tunnelling between branches is in the conductivity, and is left out of the shares of the heat and of the medians.", "The grains' walls are taken to scatter every phonon. The values by axis within one grain have the bulk crystal's tunnelling.", "An element's sites are numbered in the order in which the structure lists them.", "The heat capacity and the diffusivity too are the vibrations' alone.", "Wavevectors q are in the reciprocal axes of the conventional cell.", "The remaining notes are on the crystal's structure and ground state.", "r²SCAN+U can choose the wrong magnetic order, or give one to a crystal that really has none.", "A U can give moments to a compound with one d electron that really has none, as it does the metal SrVO₃, and VO₂, whose ions really pair."], "caution": "The crystal's structure or ground state is in some doubt; see the notes after the results.", "values": {"conductivity_W_per_m_K": 2.0, "conductivity_by_axis_W_per_m_K": {"a": 1.7, "b": 2.0, "c": 2.5}, "isotopically_pure_conductivity_W_per_m_K": 2.1, "conductivity_in_100_nm_grains_W_per_m_K": 1.7, "conductivity_by_axis_within_one_100_nm_grain_W_per_m_K": {"a": 1.6, "b": 1.6, "c": 2.0}, "frequency_below_which_heat_is_carried_in_100_nm_grains_cm-1": {"50%": 55, "90%": 222}, "percent_of_heat_by_the_lowest_three_branches_in_100_nm_grains": 67, "lattice_thermal_diffusivity_mm2_per_s": 0.84, "isochoric_heat_capacity_MJ_per_m3_K": 2.45, "heat_carriers": {"median_free_path_nm": 20, "median_speed_km_per_s": 3.1, "median_lifetime_ps": 6.3, "percent_of_heat_capacity_that_carries_half_the_heat": 0.46}, "frequency_below_which_heat_is_carried_cm-1": {"50%": 50, "90%": 175}, "percent_of_heat_by_frequency_cm-1": {"0 to 50": 46, "50 to 100": 36, "100 to 150": 6, "150 to 200": 3, "200 to 250": 2, "250 to 300": 1, "300 to 350": 1, "over 350": 4}, "percent_of_heat_by_branch": {"1": 30, "2": 32, "3": 12, "4": 2, "5": 2, "6": 2, "7 to 144": 20}, "modes_that_carry_the_most_heat": [{"branch": 1, "at": "q = (0, 1/3, 1/5)", "equivalent_wavevectors": 4, "frequency_cm-1": 36, "speed_km_per_s": 3.1, "lifetime_ps": 28, "percent_of_heat": 8.4}, {"branch": 2, "at": "q = (0, 0, 1/5)", "equivalent_wavevectors": 2, "frequency_cm-1": 28, "speed_km_per_s": 3.5, "lifetime_ps": 23, "percent_of_heat": 5.0}, {"branch": 3, "at": "q = (0, 0, 1/5)", "equivalent_wavevectors": 2, "frequency_cm-1": 49, "speed_km_per_s": 6.0, "lifetime_ps": 8.1, "percent_of_heat": 4.9}, {"branch": 2, "at": "q = (0, 1/3, 1/5)", "equivalent_wavevectors": 4, "frequency_cm-1": 37, "speed_km_per_s": 3.3, "lifetime_ps": 14, "percent_of_heat": 4.7}, {"branch": 1, "at": "q = (0, 1/3, 0)", "equivalent_wavevectors": 2, "frequency_cm-1": 24, "speed_km_per_s": 3.0, "lifetime_ps": 27, "percent_of_heat": 4.0}, {"branch": 1, "at": "q = (1/3, 1/3, 1/5)", "equivalent_wavevectors": 8, "frequency_cm-1": 51, "speed_km_per_s": 2.8, "lifetime_ps": 7.2, "percent_of_heat": 3.9}, {"branch": 2, "at": "q = (1/3, 1/3, 1/5)", "equivalent_wavevectors": 8, "frequency_cm-1": 54, "speed_km_per_s": 3.2, "lifetime_ps": 5.3, "percent_of_heat": 3.6}, {"branch": 2, "at": "q = (1/3, 1/3, 0)", "equivalent_wavevectors": 4, "frequency_cm-1": 45, "speed_km_per_s": 3.1, "lifetime_ps": 8.9, "percent_of_heat": 3.6}], "heat_capacity_weighted_anharmonic_linewidth_percent_of_frequency": 2.7, "cubic_forces_at_classical_thermal_displacements_percent_of_harmonic": 15, "four_phonon_percent_of_heat_carrying_phonons_scattering": 15, "tunnelling_percent_of_conductivity": 32}, "structure": {"cell": {"a": 9.831, "b": 14.295, "c": 8.417}, "sites": [["Zn", "8c", 0.1723, 0.1561, 0], ["V", "8c", 0.0561, 0.298, 0.6943], ["V", "8c", 0.1591, 0.1505, 0.3836], ["V", "8c", 0.1677, 0.4777, 0.1891], ["O", "8c", 0.0105, 0.1103, 0.4357], ["O", "8c", 0.018, 0.4203, 0.6838], ["O", "8c", 0.0876, 0.2334, 0.2044], ["O", "8c", 0.1449, 0.2624, 0.5316], ["O", "8c", 0.1509, 0.2732, 0.8566], ["O", "8c", 0.2277, 0.4229, 0.0293], ["O", "8c", 0.2247, 0.0814, 0.1997], ["O", "8c", 0.2173, 0.4199, 0.3454]], "relaxed_in": "r²SCAN+U (U = 1 eV on V)", "starting_structure": "a measured one from the Crystallography Open Database"}, "ground_state": {"method": "r²SCAN+U", "program": "dft", "energy_above_hull_meV_per_atom": 0, "magnetic_order": "ferromagnetic", "kind_of_order_is_decided_in_this_method": false}, "notes_on_the_results": {"notes": ["The conductivity would be 15% higher without four-phonon scattering, and unchanged in the relaxation-time approximation.", "Our own correction for the longest sound waves, which phono3py's mesh samples poorly, gives 14% of the conductivity.", "Tunnelling isn't calculated again for the mean values without four-phonon scattering, with one isotope of each element and in grains, but is held at 0.66 W/(m K).", "By the fitted force constants, the lowest optical mode at Γ is 68 cm⁻¹, with 74% of its kinetic energy on O (35% on O8 and 30% on O6) and 22% on V (16% on V3); and the lowest mode of the waves that double the cell, at q = (1/2, 1/2, 0), is 43 cm⁻¹, with 63% of its kinetic energy on O (25% on O8 and 22% on O6), 26% on V (10% on V3) and 11% on Zn.", "A separate calculation of its harmonic spectrum, by frozen waves, found no imaginary mode at its own wavevectors.", "The remaining notes are on the crystal's structure and ground state.", "The magnetic order is undecided, since the lowest states are too close to rank with confidence.", "The gap depends on the order: in r²SCAN+U and on the same k-points, another state, with opposed spins and no net moment, has a gap that is 0.06 eV wider."]}, "run_times": {"this_property": ["Drawing of randomly displaced supercells: 6 s on 4 vCPUs (AMD EPYC).", "r²SCAN+U single point, 38 runs (spin-polarised): from 63 s (144 atoms, 4 k-points) to 9.6 min (240 atoms, 4 k-points) on 16 vCPUs, summing to 2.2 h.", "r²SCAN+U single point, 35 runs (spin-polarised): from 5 s (144 atoms, 4 k-points) to 13 s (240 atoms, 2×2×2 k-mesh) on one H100 GPU, summing to 3.9 min.", "r²SCAN+U single point (144 atoms, 4 k-points, spin-polarised): 6.2 min on 4 vCPUs (Intel Xeon Platinum 8259CL).", "PBEsol+U single point, 2 runs (48 atoms, 16 k-points, spin-polarised): 29 to 33 s each on 4 vCPUs (AMD EPYC).", "PBEsol+U single point (48 atoms, 72 k-points, spin-polarised): 46 s on 16 vCPUs (AMD EPYC).", "PBEsol+U search for the lowest filling of the orbitals (48 atoms, 9 k-points, spin-polarised, light settings): 45 s on 4 vCPUs (AMD EPYC).", "PBEsol+U relaxation (48 atoms, 16 k-points, spin-polarised, 7 steps): 39 s on 16 vCPUs (AMD EPYC).", "PBEsol+U single point with band energies, 2 runs (48 atoms, 72 k-points, spin-polarised): 76 s (bands at 20 k-points) and 99 s (bands at 57 k-points) on 16 vCPUs (AMD EPYC).", "PBEsol+U DFPT permittivity and Born charges with their ground state (48 atoms, 48 k-points, 4×4×4 k-mesh for the field's response in a reduced basis, spin-polarised): 13 min on one H100 GPU.", "phono3py and FourPhonon, phonon Boltzmann transport with three-phonon scattering and randomly sampled four-phonon processes, after a fit of force constants to given forces (48 atoms, 90 three-phonon q-points): 22 min on 16 vCPUs (AMD EPYC).", "Together these used 43 vCPU-hours and 17 min of an H100."]}}